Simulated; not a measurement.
{"formula": "Rb2TiF8", "space_group": "C2/m", "property": "band gap", "method": {"name": "HSE06, without phonons or spin–orbit coupling, but for the values that name the coupling", "program": "dft", "known_error": "We have no test on such crystals, and in our tests on other compounds of early transition metals HSE06 was usually wider than the measured gap, mostly an edge of absorption, by 0.4 to 1.0 eV."}, "notes": ["Coordinates of k are in the reciprocal axes of the conventional cell."], "structure": {"cell": {"a": 10.697, "b": 5.847, "c": 7.136, "beta": 117.84}, "sites": [["Rb", "4i", 0.2464, 0, 0.7347], ["Ti", "2a", 0, 0, 0], ["F", "4i", 0.1523, 0, 0.2788], ["F", "4i", 0.4785, 0, 0.3902], ["F", "8j", 0.0899, 0.225, 0.9213]], "relaxed_in": "r²SCAN", "starting_structure": "a calculated one from the Alexandria database"}, "values": {"band_gap_eV": 5.49, "gap_type": "indirect", "valence_top_at": "zone-boundary point k = (1, 0, 0)", "conduction_bottom_at": "zone-boundary point k = (0, 0, 0.5)", "least_direct_gap_eV": 5.52, "least_direct_gap_at": "zone-boundary point k = (1, 0, −0.5)", "band_gap_with_spin_orbit_eV": 5.49}, "ground_state": {"method": "r²SCAN", "program": "dft", "energy_above_hull_meV_per_atom": 41, "band_gap_eV": 3.4, "magnetic_order": "none"}, "notes_on_the_results": {"notes": ["Spin–orbit coupling doesn't change the gap in r²SCAN on this structure, and so is taken not to change HSE06's."]}, "run_times": {"this_property": ["HSE06 single point with band energies (11 atoms, 30 k-points, bands at 5 k-points): 11 s on 16 vCPUs (Intel Xeon).", "r²SCAN+SOC single point with band energies (11 atoms, 48 k-points, with a search for the band edges over many further k-points): 9 s on 16 vCPUs (AMD EPYC).", "Together these used 5.3 vCPU-minutes.", "Of these, the runs added for a study of the band edges with spin–orbit coupling (methods run: r²SCAN+SOC) used 2.4 vCPU-minutes.", "A calculation may also rest on runs that weren't added for it."]}}